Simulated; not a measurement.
{"formula": "K6Ti2OS6", "space_group": "P2_1/c", "property": "effective masses", "method": {"name": "r²SCAN+rVV10 without spin–orbit coupling or phonons, as the bare bands' conductivity masses, averaged over each edge's carriers at 300 K", "program": "The DFT code and BoltzTraP2 26.3.1"}, "notes": ["A carrier's mass is the harmonic mean over directions.", "The distance to the next band is the least at one k-point, among the states within 0.1 eV of the edge.", "A density-of-states mass gives the effective density of states at 300 K, and can lie under the conductivity mass where a band isn't parabolic.", "Values are capped at 50 mₑ. A heavier mass is only rough, and the interpolation's noise can make it far too light.", "Coordinates of k are in the reciprocal axes of the conventional cell.", "The remaining notes are on the crystal's structure and ground state.", "The gap in r²SCAN+rVV10 is typically 20 to 30% too narrow, by our tests."], "caution": "Some of these results are doubtful; see the notes after them.", "values": {"electron_mass_mₑ": 5.8, "electron_masses_by_direction_mₑ": {"along b": 4.4, "along c": 4.9, "normal to the bc plane": 11}, "electron_density_of_states_mass_mₑ": 4.2, "effective_density_of_conduction_states_at_300_K_per_cm3": 2.2e+20, "conduction_bottom_at": "Γ", "distance_to_the_next_conduction_band_eV": 0.0, "hole_mass_mₑ": "over 50", "hole_masses_by_direction_mₑ": {"at 10° from [10−1]": 38, "at 12° from [101]": "over 50", "along b": "over 50"}, "hole_density_of_states_mass_mₑ": 15, "effective_density_of_valence_states_at_300_K_per_cm3": 1.4e+21, "valence_top_at": "near k = (0.05, 0.2, 0.18)", "distance_to_the_next_valence_band_eV": 0.0}, "structure": {"cell": {"a": 13.235, "b": 10.273, "c": 12.882, "beta": 105.29}, "sites": [["K", "4e", 0.0086, 0.1591, 0.3978], ["K", "4e", 0.0841, 0.0223, 0.1623], ["K", "4e", 0.2011, 0.7403, 0.4371], ["K", "4e", 0.2847, 0.2171, 0.5858], ["K", "4e", 0.4059, 0.5464, 0.8269], ["K", "4e", 0.4683, 0.1702, 0.8971], ["Ti", "4e", 0.1806, 0.1311, 0.7953], ["Ti", "4e", 0.3397, 0.6071, 0.2173], ["O", "4e", 0.2872, 0.045, 0.7576], ["S", "4e", 0.0345, 0.1462, 0.6557], ["S", "4e", 0.145, 0.0549, 0.9456], ["S", "4e", 0.2218, 0.7302, 0.6966], ["S", "4e", 0.2456, 0.1689, 0.3353], ["S", "4e", 0.3764, 0.5715, 0.0601], ["S", "4e", 0.492, 0.6498, 0.3424]], "relaxed_in": "r²SCAN+rVV10", "starting_structure": "a measured one from the Crystallography Open Database"}, "ground_state": {"method": "r²SCAN+rVV10", "program": "dft", "energy_above_hull_meV_per_atom": 0, "magnetic_order": "none"}, "notes_on_the_results": {"notes": ["The valence band comes within 0.02 eV of its top at Γ too.", "Holes, whose edge lies at a point near k = (0.05, 0.2, 0.18): 37.8 mₑ at 10° from [10−1], 75 at 12° from [101] and 84 along b, with a harmonic mean of 58. Their band comes within 0.02 eV of that edge at Γ, where the gap counts as direct. Their density-of-states mass, with all bands and valleys, is 14.6 mₑ. At the edge's own wavevector, the next band lies 0.01 eV lower. Among the states within 0.1 eV of the edge, that vertical distance falls to zero."], "on_the_method": {"known_error": "We have no test on bands as narrow as its electrons' and holes', whose masses depend strongly on the functional, and whose real carriers often hop as small polarons."}}, "run_times": {"this_property": ["r²SCAN+rVV10 single point with band energies, 6 runs (60 atoms, 8 k-points): from 25 s (bands at 1 k-point) to 14 min (bands at 320 k-points) on 16 vCPUs (Intel Xeon), summing to 31 min.", "BoltzTraP2, band interpolation and Boltzmann transport (60 atoms, 30 bands, 152 irreducible k-points): 4 s on 4 vCPUs (AMD EPYC).", "Together these used 8.2 vCPU-hours."]}}